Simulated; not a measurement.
{"formula": "Co2Rh5Pt2", "space_group": "C2/m", "property": "magnetic ground state among collinear orders", "method": {"name": "r²SCAN", "program": "dft", "known_error": "On metals of V to Ni other than oxides and halides in our tests, it told rightly whether a magnet has a net moment or is an antiferromagnet in 82 of 96, made strong magnets' net moments 14% too large on average, and gave moments to 13 of 22 that have no magnetic order. Its competing phases and elements may have used any of our builds. Put on one zero, their energies agreed within 0.13 meV per atom in nine of ten, but about one magnetic run in fifty ended in another state."}, "notes": ["The moments are spins alone, and a site's is that within a sphere whose radius is about 0.4 of its atom's shortest bond.", "A label such as Rh1 counts that element's sites, in the structure's order.", "The values with spin–orbit coupling rest on a further run, with no atom moved and the spins started along c. All the others leave it out.", "Moments that are too large can reverse the polarisation's sign, as they do in iron.", "r²SCAN puts the magnetic metals Cr, Fe and Co too low in energy beside many of their compounds, so one that has been made can seem unstable, most of all where that element is among its competing phases.", "In our tests r²SCAN made most magnetic metals' net moments too large, a few by over half. A weak moment can be several times too large, and even a large one may not be real."], "caution": "Some of these results are doubtful; see the notes after them.", "structure": {"cell": {"a": 11.292, "b": 3.808, "c": 6.035, "beta": 108.29}, "sites": [["Co", "4i", 0.4436, 0, 0.6672], ["Rh", "2a", 0, 0, 0], ["Rh", "4i", 0.2187, 0, 0.3322], ["Rh", "4i", 0.3365, 0, 0.995], ["Pt", "4i", 0.109, 0, 0.6659]], "relaxed_in": "r²SCAN", "starting_structure": "a calculated one from the Alexandria database"}, "values": {"magnetic_order": "ferromagnetic", "kind_of_order_is_decided_in_this_method": true, "net_moment_μB_per_formula_unit": 7.77, "magnetisation_T": 0.74, "site_moments_μB": {"Co": 2.28, "Rh1": 0.46, "Rh2": 0.6, "Rh3": 0.65, "Pt": 0.3}, "spin_polarisation_at_fermi_level_percent": -8, "with_spin_orbit": {"sizes_of_spin_moments_μB": {"Co": 2.26, "Rh": {"from": 0.44, "to": 0.62}, "Pt": 0.28}, "net_spin_moment_μB_per_formula_unit": 7.57}, "without_it_on_the_same_k_points": {"sizes_of_spin_moments_μB": {"Co": 2.27, "Rh": {"from": 0.46, "to": 0.64}, "Pt": 0.3}, "net_spin_moment_μB_per_formula_unit": 7.73}, "list_of_orders": [{"order": "parallel spins", "energy_meV_per_magnetic_atom": 0}, {"order": "spins opposed in none of the Co–Co pairs at 2.70 Å, 1/6 at 3.81 Å and half at 4.61 Å", "energy_meV_per_magnetic_atom": 48}, {"order": "spins opposed in none of the Co–Co pairs at 2.70 Å, 1/3 at 3.81 Å and none at 4.61 Å", "energy_meV_per_magnetic_atom": 59}, {"order": "spins opposed in none of the Co–Co pairs at 2.70 Å, none at 3.81 Å and all at 4.61 Å", "energy_meV_per_magnetic_atom": 63}, {"order": "spins opposed in all of the Co–Co pairs at 2.70 Å, none at 3.81 Å and none at 4.61 Å", "energy_meV_per_magnetic_atom": 77}]}, "ground_state": {"method": "r²SCAN", "program": "dft", "energy_above_hull_meV_per_atom": 37}, "notes_on_the_results": {"notes": ["By their coarse meshes of k-points, the list's energies can be several meV off.", "The polarisation is averaged over about 0.1 eV, and is negative since it favours the minority spin.", "This is the lowest state found from 15 collinear starts. The list's distances and energies, per Co, are from rougher runs with fewer k-points, on the structure relaxed from parallel spins. With the two compared states relaxed and with the full k-points, the best other state of short period (spins opposed in none of the pairs at 2.70 Å, 1/3 at 3.81 Å and none at 4.61 Å) lies 53 meV per Co higher. An order that turns over less often, as with two layers up and two down, or unevenly, as with one spin in four, lies closer to parallel spins, at +43 meV per Co with the full k-points, but isn't counted as the best other state. The list leaves out further states, from +75 up."]}}